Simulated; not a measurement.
{"formula": "OsSe2", "space_group": "Pa-3", "property": "relaxed structure and ground state", "method": {"name": "rVV10", "program": "VASP 6.6.1", "in_general": "The crystal is relaxed with density functional theory in VASP, a plane-wave PAW code, using rVV10, a nonlocal van der Waals functional, with spin. DFT starts from a learned potential's guess (PET-MAD or PET-OMat) where that lies near the starting structure, and from the starting structure too where the guess goes far. A few collinear magnetic orders are tried wherever a moment survives, and the relaxation keeps the starting symmetry unless such an order lowers it. All this is at 0 K, for perfectly ordered crystals, without zero-point energy, spin–orbit coupling or a Hubbard U. VASP gives the energies, forces and stresses, and our own optimiser moves the atoms and the cell, with the stress corrected for the finite cutoff."}, "structure": {"cell": {"a": 6.098}, "sites": [["Os", "4a", 0, 0, 0], ["Se", "8c", 0.3771, 0.3771, 0.3771]], "relaxed_in": "rVV10", "starting_structure": "a measured one from the Crystallography Open Database", "before_relaxation": {"space_group": "Pa-3", "cell": {"a": 5.946}, "sites": [["Os", "4a", 0, 0, 0], ["Se", "8c", 0.382, 0.382, 0.382]]}}, "values": {"volume_Å3_per_atom": 18.89, "density_g_per_cm3": 10.2, "formation_energy_eV_per_atom": -0.115, "band_gap_eV": 0.0, "magnetic_order": "none"}, "measured": ["Measured at an unlisted temperature: a = 5.946 Å (Stassen and Heyding, Canadian Journal of Chemistry, 1968; COD 9012407). The relaxed volume is 7.9% larger. In the measured cell, the relaxed fractional coordinates put every atom within 0.05 Å of its measured place. One Se atom's nearest Se in the measured crystal lies at 2.43 Å, and in the relaxed one those two lie 2.60 Å apart. Either the calculation or the measurement may be at fault, since published coordinates are often much less sure than the cell."], "notes_on_the_results": {"notes": ["Relaxed OsSe₂: space group Pa-3, 12 atoms in the primitive cell, 18.89 Å³ per atom, 10.20 g/cm³", "Neighbours: Os has 6 Se at 2.53 Å [OsSe₆ octahedron, angles 85 to 95°]. Se has 3 Os at 2.53 Å and 1 Se at 2.60 Å.", "Formation energy: −0.115 eV per atom, from hcp Os (space group P6_3/mmc) and trigonal Se (space group P3_121).", "Magnetism: no moments. No lower state came from starting with parallel spins.", "Band gap (rVV10): none, as the valence and conduction bands overlap, by at least 0.21 eV. The density of states at the Fermi level, averaged over about 0.1 eV, is 0.05 per eV per atom."]}, "run_times": {"this_calculation": ["VASP, rVV10 single point, 4 runs (12 atoms): from 22 s (3×3×3 k-mesh, spin-polarised, light settings) to 64 s (250 k-points) on 16 vCPUs, summing to 2.6 min.", "The learned potential PET-OMat, finite-difference Hessian to precondition DFT's relaxation (12 atoms): 14 s on 4 vCPUs (AMD EPYC).", "VASP, rVV10 relaxation (12 atoms, 5×5×5 k-mesh, 3 steps): 81 s on 16 vCPUs (Intel Xeon).", "VASP, rVV10 single point with band energies (12 atoms, 250 k-points, bands at 160 k-points): 3.0 min on 16 vCPUs (Intel Xeon).", "Together these used 1.9 vCPU-hours."]}}